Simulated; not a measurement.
{"formula": "K3As2Te4", "space_group": "C2/c", "property": "plasma frequency and Fermi velocity", "method": {"name": "r²SCAN+rVV10", "program": "The DFT code and BoltzTraP2 26.3.1", "known_error": "In our tests on 28 metals, its plasma frequencies missed the measured ones by 13% in the median and were mostly too high, most of all in the magnets Fe and FeSn, at 1.7 and 2.6 times the measured."}, "notes": ["BoltzTraP2 interpolated the bands from 638 irreducible k-points. The sums over the Fermi surface are at 300 K, without spin–orbit coupling. The plasma frequency is Drude's, unscreened. All electrons are taken to have one mean free path λ, which isn't calculated. Correlations that make electrons heavier are left out."], "structure": {"cell": {"a": 16.009, "b": 9.319, "c": 9.437, "beta": 93.68}, "sites": [["K", "4e", 0, 0.0159, 0.25], ["K", "8f", 0.133, 0.3917, 0.8651], ["As", "8f", 0.2005, 0.1545, 0.5395], ["Te", "8f", 0.059, 0.2816, 0.5059], ["Te", "8f", 0.214, 0.0403, 0.8435]], "relaxed_in": "r²SCAN+rVV10", "starting_structure": "a calculated one from the Alexandria database"}, "values": {"plasma_frequency_eV": 1.16, "rms_fermi_velocity_1e5_m_per_s": 2.28, "resistivity_times_mean_free_path_1e-16_ohm_m2": 95.5, "lowest_plasma_frequency_eV": 0.51, "highest_plasma_frequency_eV": 1.5, "resistivity_times_mean_free_path_along_best_axis_1e-16_ohm_m2": 56.0, "resistivity_times_mean_free_path_along_worst_axis_1e-16_ohm_m2": 358}, "ground_state": {"method": "r²SCAN+rVV10", "program": "dft", "energy_above_hull_meV_per_atom": 73, "magnetic_order": "none"}, "notes_on_the_results": {"notes": ["The plasma frequency is 1.50 eV at 4° from c, 1.24 along b and 0.51 at 4° from the normal to the bc plane, with a root mean square of 1.16. On their own k-mesh, these sums have 0.39 states per eV and atom at the Fermi level.", "The resistivity times λ is 56.0 × 10⁻¹⁶ Ω m² at 3° from c, 92.9 along b and 358 at 3° from the normal to the bc plane, with a harmonic mean of 95.5."]}, "run_times": {"this_property": ["r²SCAN+rVV10 single point with band energies, 7 runs (18 atoms, 72 k-points): from 34 s (bands at 39 k-points) to 2.7 min (bands at 233 k-points) on 16 vCPUs (Intel Xeon), summing to 13 min.", "BoltzTraP2, band interpolation and Boltzmann transport, 4 runs (18 atoms): from 2 s (2 bands, 39 irreducible k-points) to 5 s (3 bands, 638 irreducible k-points) on 4 vCPUs (AMD EPYC), summing to 11 s.", "Together these used 3.6 vCPU-hours."]}}